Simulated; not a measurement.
{"molecule": "SiH2(SH)", "what": "The cross section and rate for the ionisation of dihydrido(sulfanyl)silicon by electrons, with its polarisability, in the gas", "formula": "H3SSi", "ligands": {"SH": "sulfanyl"}, "about": "Each species is calculated as one molecule in vacuum, in its lowest form found. Molecules are chosen to fill series, and some have never been made.", "series": ["The ions of MH2(SH), in the gas", "The ions of Si(SH)X2, in the gas", "The ions of SiH2X, in the gas", "The ions of SiHₙ(SH), in the gas", "The ions of SiH₃₋ₙ(SH)ₙ, in the gas"], "method": {"structure": "The lowest form found of the neutral, a doublet, from starts that the learned potential OrbMol-v2 proposed. It was relaxed in ωB97X-D3(BJ), in PySCF.", "cross_section": "The binary-encounter-Bethe (BEB) model of Kim and Rudd (Phys. Rev. A 50, 3954), a formula with no fitted constant, on the binding and kinetic energies of Hartree–Fock orbitals from PySCF 2.15.1. Those are in def2-TZVP. The level with the largest share (93%) of the orbital that ωB97X-D3(BJ)'s ion lacks is moved to ωB97M-V's vertical ionisation energy, as is any that lies above that, and the others keep Hartree–Fock's energies, which are often too deep. The rates depend strongly on those levels, so they're rougher than the peak. It's the total over all the ions that a collision gives, but leaves out excitation followed by autoionisation. Orbitals of like energies are listed together. Atoms beyond Ne have that basis uncontracted, and SBKJC core potentials, after Huo and Kim (Chem. Phys. Lett. 319, 576). Ionisation from those cores is left out.", "on_G₀W₀'s_levels": "The same sum, on ωB97X-D3(BJ)'s orbitals in that basis, with their binding energies from PySCF's G₀W₀ (density-fitted, by analytic continuation), and with no level moved. Each estimates a band of the photoelectron spectrum, without spin–orbit coupling, though beyond about 20 eV a real band often breaks up into satellites. Levels that DFT puts deeper than 40 eV only keep DFT's energies, and are marked so. A level's make-up is Löwdin's, in the free atoms' orbitals. Each spin has levels of its own, which only roughly stand for the ion's multiplets.", "dipole_and_polarisability": "ωB97M-V without its VV10 term, in PySCF, with all electrons in x2c-TZVPPall and diffuse functions. The polarisability is the electronic part alone, from the dipole in small static fields."}, "checks_against_measurements": ["On 13 measured peak cross sections of main-group molecules (etchants, CO2 and halides of Si, Ga, Ge and Sn), BEB on Hartree–Fock's levels is off by a mean of 1.54 Å² (20.6%), and it misses the limits that were set beforehand (20% in values, 50% in their differences, and 85% of those with the right sign). Its mean signed error is -9.8%, and its largest is 3.71 Å². Its differences between related molecules are 38% off, and 10 of the 11 that are clearly not zero have the right sign. On those 13, BEB on G₀W₀'s levels is off by 22.7%, and misses the limits too. On 7 more (alcohols, oxides of nitrogen and C2H2), which are too few to judge, the two are off by 12.5% and 20.6%, or 16.1% and 19.5% with a rough value for SiMe4.", "The rates, and the cross sections away from the peak, aren't checked.", "On 240 measured photoelectron bands up to 20 eV, of 50 small closed-shell molecules with no metal (matched in order), G₀W₀ is off by a mean of 0.24 eV (1.6%) and at most 1.0 eV, which passes the limit of 3% that was set beforehand. On 58 measured first bands of closed shells, many with heavy atoms, G₀W₀ is off by a mean of 0.15 eV (1.3%) and at most 0.5 eV, which passes the limit of 3% that was set beforehand. Radicals' aren't checked.", "On 16 measured polarisabilities (of hydrides, halides, three metallocenes and OsO4), ωB97M-V is off by a mean of 0.31 Å³ (3.6%), which passes the limit of 6% that was set beforehand, as do its trends. It had no case like this one, so this counts as unchecked."], "vertical_ionisation_energy_eV": {"ωB97M-V": 8.08, "PBE0-D3(BJ)": 8.25, "r²SCAN-D4": 8.27, "B2GP-PLYP-D3(BJ)": 8.13, "CCSD(T)": 8.14}, "Hartree–Fock_orbitals_[binding_eV,kinetic_eV,electrons]": [[8.8, 15.7, 1, "moved to the ionisation energy"], [10.5, 17.1, 1], [11.3, 16.3, 1], [12.3, 17.6, 1], [12.8, 16.8, 1], [13.2, 15.8, 1], [13.5, 16.0, 1], [15.2, 16.8, 2], [18.3, 11.3, 1], [19.4, 10.5, 1], [26.6, 11.1, 2]], "BEB_cross_section_Å²": {"10 eV": 0.32, "12 eV": 0.789, "15 eV": 1.97, "20 eV": 4.07, "30 eV": 6.65, "50 eV": 8.23, "70 eV": 8.22, "100 eV": 7.6, "200 eV": 5.58, "500 eV": 3.08, "1000 eV": 1.82}, "its_peak": {"eV": 58, "Å²": 8.32}, "BEB_rate_coefficient_for_Maxwellian_electrons_m³_per_s": {"kT = 2 eV": {"value": 4.5e-16, "with_the_methods'_highest_and_lowest_ionisation_energies": [4.1e-16, 4.5e-16]}, "kT = 3 eV": {"value": 2.9e-15, "with_the_methods'_highest_and_lowest_ionisation_energies": [2.7e-15, 2.9e-15]}, "kT = 5 eV": {"value": 1.6e-14, "with_the_methods'_highest_and_lowest_ionisation_energies": [1.5e-14, 1.6e-14]}, "kT = 10 eV": {"value": 7e-14, "with_the_methods'_highest_and_lowest_ionisation_energies": [6.8e-14, 7e-14]}}, "on_G₀W₀'s_levels": {"G₀W₀_levels_[binding_eV,kinetic_eV,electrons,make-up]": [[8.4, 15.3, 1, "53% Si 3p, 27% S 3p"], [10.3, 17.1, 1, "87% S 3p"], [10.9, 16.7, 1, "76% S 3p"], [12.0, 17.5, 1, "61% S 3p"], [12.3, 17.1, 1, "60% S 3p"], [12.7, 15.9, 1, "53% H 1s, 32% Si 3p"], [13.0, 16.0, 1, "54% H 1s, 32% Si 3p"], [14.6, 16.9, 2, "45% S 3p, 30% H 1s"], [17.2, 11.2, 1, "41% Si 3s, 37% H 1s"], [17.7, 10.7, 1, "46% Si 3s, 35% H 1s"], [23.1, 11.2, 2, "66% S 3s"]], "BEB_cross_section_Å²": {"10 eV": 0.244, "12 eV": 0.757, "15 eV": 2.11, "20 eV": 4.38, "30 eV": 7.16, "50 eV": 8.77, "70 eV": 8.72, "100 eV": 8.02, "200 eV": 5.86, "500 eV": 3.22, "1000 eV": 1.9}, "its_peak": {"eV": 58, "Å²": 8.84}, "BEB_rate_coefficient_for_Maxwellian_electrons_m³_per_s": {"kT = 2 eV": 4.2e-16, "kT = 3 eV": 2.9e-15, "kT = 5 eV": 1.6e-14, "kT = 10 eV": 7.4e-14}, "agreement": "Its first level, at 8.40 eV, is 4% above ωB97M-V's vertical ionisation energy. Its peak is 6% above that on Hartree–Fock's levels, and its rate at kT = 3 eV is 1% above theirs."}, "in_ωB97M-V": {"dipole_moment_D": 0.84, "mean_polarisability_Å³": 8.23}, "atoms_in_ωB97X-D3(BJ)_Å": "Si 0.000 0.000 0.000; H 0.836 0.292 1.192; H -0.673 1.237 -0.485; S 1.348 -0.761 -1.459; H 0.445 -0.786 -2.448", "run_times": ["ωB97X-D3(BJ) relaxations of a neutral species, with its vibrations, and its single points in four functionals and with spin–orbit coupling, and its ions at that structure, its Hartree–Fock orbitals and its dipole in small fields, in PySCF (5 atoms): 115 s on 4 vCPUs (AMD EPYC).", "ωB97X-D3(BJ) single points of a neutral and its cation, with the neutral's Hartree–Fock orbitals and G0W0 levels, in PySCF (5 atoms): 12 s on 4 vCPUs (AMD EPYC)."]}